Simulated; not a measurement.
{"formula": "CsNa2Be6(BO3)5", "space_group": "C2", "property": "phonon spectrum", "method": {"name": "harmonic phonons by finite displacements in r²SCAN", "program": "The DFT code for the forces and phonopy 4.13 for the interpolation, with our own scripts for the force constants and sums", "known_error": "In our tests of r²SCAN on insulators without moments, the highest optical frequency at Γ, without any longitudinal shift, was typically 1.3% from the measured one (91 crystals) and the entropy at 298 K 1.2% (62), with nine in ten within about 6 and 4%, but one soft polar mode was 30% too low."}, "notes": ["The force constants are from frozen waves at 6 distinct wavevectors, on a superlattice that is at least 8 Å across.", "The LO–TO splitting is from Born charges and ε∞ found by perturbation theory with r²SCAN.", "The optical frequencies at Γ are without the shift of the longitudinal modes.", "On a superlattice under 10 Å across the displacements may be off by 5% or more, since it has few of the long waves on which they rest.", "The sums over the modes are given whether or not the crystal survives to each temperature, and leave out anharmonicity and thermal expansion.", "An instability between the calculated wavevectors could be missed, as could a weak one to a uniform strain.", "The Debye temperature is that of a Debye spectrum with the same mean frequency, and can lie far from the usual one, which rests on the sound waves.", "The dispersion's lines are in the reciprocal axes of the conventional cell, and run from Γ up to the wave that doubles the primitive cell. A point with * is interpolated, which is least sure for the lowest branches, and can make a real mode imaginary. At ζ = 0 the longitudinal modes have their shift for that direction. On a superlattice under 10 Å across, a low mode with * can be off by half or more, as one was in our test of HfVGe.", "Wavevectors q are in the reciprocal axes of the conventional cell.", "The remaining notes are on the crystal's structure and ground state.", "The gap in r²SCAN is typically 20 to 30% too narrow, by our tests."], "structure": {"cell": {"a": 13.872, "b": 4.418, "c": 10.848, "beta": 103.19}, "sites": [["Cs", "2a", 0, 0.0036, 0], ["Na", "4c", 0.1859, 0.4817, 0.5412], ["Be", "4c", 0.0125, 0.4754, 0.6346], ["Be", "4c", 0.1423, 0.975, 0.7017], ["Be", "4c", 0.2426, 0.4783, 0.0777], ["B", "2b", 0, 0.9692, 0.5], ["B", "4c", 0.1619, 0.4763, 0.8357], ["B", "4c", 0.1661, 0.4908, 0.2758], ["O", "2b", 0, 0.2784, 0.5], ["O", "4c", 0.0538, 0.8116, 0.6011], ["O", "4c", 0.0886, 0.4959, 0.3325], ["O", "4c", 0.1096, 0.3217, 0.7313], ["O", "4c", 0.1553, 0.4941, 0.1478], ["O", "4c", 0.1636, 0.7857, 0.8346], ["O", "4c", 0.2116, 0.3196, 0.9394], ["O", "4c", 0.2386, 0.9826, 0.6422]], "relaxed_in": "r²SCAN", "starting_structure": "a measured one from the Crystallography Open Database"}, "values": {"has_imaginary_modes": false, "highest_frequency_cm-1": 1479, "optical_frequencies_at_gamma_cm-1": [45, 45, 47, 65, 74, 99, 103, 115, 145, 158, 164, 168, 181, 186, 201, 211, 214, 226, 233, 234, 256, 258, 266, 309, 312, 338, 357, 367, 374, 376, 401, 409, 436, 465, 477, 515, 527, 540, 545, 588, 594, 616, 630, 639, 651, 669, 682, 683, 693, 715, 718, 723, 728, 730, 734, 749, 755, 766, 768, 784, 786, 794, 798, 815, 821, 841, 882, 888, 922, 992, 1043, 1046, 1089, 1089, 1233, 1254, 1297, 1309, 1337, 1340, 1365, 1388, 1424, 1476], "highest_longitudinal_frequency_at_gamma_cm-1": 1479, "frequencies_at_zone_boundary_cm-1": {"q = (1/2, 1/2, 0)": [28, 54, 60, 64, 82, 88, 111, 136, 139, 143, 150, 156, 170, 180, 195, 211, 218, 227, 228, 236, 248, 261, 283, 290, 299, 299, 310, 318, 341, 349, 361, 376, 397, 409, 416, 421, 444, 460, 488, 513, 529, 536, 540, 549, 594, 614, 624, 642, 644, 662, 685, 698, 706, 713, 715, 726, 741, 746, 757, 765, 771, 788, 802, 808, 812, 824, 838, 842, 851, 865, 879, 888, 1041, 1046, 1054, 1074, 1076, 1231, 1232, 1338, 1341, 1350, 1366, 1382, 1415, 1429, 1460], "q = (1/2, 1/2, 1/2)": [29, 54, 56, 64, 77, 99, 109, 133, 139, 143, 147, 163, 170, 177, 196, 202, 223, 227, 229, 243, 244, 262, 275, 291, 298, 299, 307, 324, 342, 351, 363, 377, 394, 402, 422, 426, 450, 459, 469, 510, 532, 536, 547, 549, 596, 615, 624, 636, 654, 660, 684, 697, 705, 712, 718, 731, 737, 748, 755, 762, 773, 786, 802, 805, 816, 821, 836, 843, 849, 872, 882, 883, 1040, 1049, 1052, 1070, 1080, 1228, 1236, 1335, 1344, 1346, 1370, 1376, 1422, 1428, 1458], "q = (0, 0, 1/2)": [35, 39, 44, 48, 69, 76, 77, 93, 114, 124, 144, 146, 149, 160, 161, 166, 177, 182, 187, 210, 223, 225, 246, 263, 273, 279, 292, 294, 338, 350, 362, 366, 384, 409, 425, 427, 452, 501, 506, 514, 573, 577, 590, 594, 606, 611, 630, 652, 674, 686, 689, 695, 695, 718, 720, 727, 730, 742, 757, 764, 770, 778, 780, 789, 796, 809, 829, 829, 868, 883, 884, 936, 1009, 1011, 1060, 1084, 1095, 1240, 1258, 1312, 1316, 1341, 1355, 1375, 1411, 1470, 1474], "q = (1, 0, 1/2)": [36, 36, 44, 48, 60, 63, 93, 96, 116, 122, 151, 158, 166, 166, 181, 183, 192, 205, 211, 220, 226, 234, 248, 256, 267, 278, 295, 307, 327, 342, 353, 361, 378, 395, 398, 442, 452, 463, 516, 526, 541, 551, 587, 590, 624, 630, 642, 653, 658, 673, 679, 694, 697, 717, 719, 724, 726, 733, 750, 756, 769, 778, 786, 788, 809, 826, 827, 846, 876, 899, 915, 916, 997, 1044, 1047, 1084, 1100, 1235, 1255, 1298, 1312, 1343, 1351, 1384, 1410, 1444, 1462], "q = (1, 0, 0)": [36, 40, 64, 71, 82, 95, 100, 112, 131, 136, 148, 151, 161, 165, 168, 183, 183, 203, 206, 211, 215, 227, 252, 259, 270, 289, 293, 295, 312, 327, 350, 353, 385, 403, 416, 422, 456, 497, 498, 509, 578, 579, 582, 594, 605, 615, 622, 642, 664, 677, 688, 692, 696, 717, 718, 724, 727, 729, 745, 757, 777, 783, 798, 800, 815, 821, 826, 856, 865, 881, 912, 923, 1010, 1012, 1063, 1083, 1097, 1249, 1251, 1315, 1324, 1339, 1340, 1363, 1421, 1443, 1460]}, "dispersion_cm-1": {"(ζ, 0, 0)": {"ζ = 0": [0, 0, 0, 45, 45, 47, 70, 74, 100, 103, 115, 145, 159, 164, 177, 186, 187, 202, 211, 214, 226, 234, 234, 256, 258, 267, 309, 312, 338, 357, 367, 373, 376, 403, 410, 436, 466, 477, 515, 528, 540, 545, 588, 595, 616, 631, 640, 651, 669, 682, 686, 693, 715, 718, 724, 728, 731, 736, 749, 755, 766, 770, 784, 787, 794, 798, 821, 836, 882, 883, 888, 966, 992, 1043, 1046, 1089, 1090, 1254, 1258, 1309, 1331, 1340, 1340, 1365, 1406, 1443, 1476], "ζ = 1/2*": [35, 37, 51, 55, 65, 78, 101, 111, 111, 120, 131, 136, 161, 165, 173, 181, 186, 192, 201, 208, 220, 232, 239, 259, 268, 278, 304, 312, 316, 340, 362, 365, 380, 405, 423, 436, 442, 489, 506, 515, 558, 565, 586, 597, 609, 624, 631, 646, 667, 677, 688, 694, 708, 715, 719, 724, 729, 735, 741, 757, 774, 783, 792, 795, 804, 810, 820, 842, 872, 887, 895, 949, 1000, 1026, 1059, 1084, 1095, 1251, 1254, 1312, 1327, 1339, 1341, 1363, 1414, 1443, 1469], "ζ = 1": [36, 40, 64, 71, 82, 95, 100, 112, 131, 136, 148, 151, 161, 165, 168, 183, 183, 203, 206, 211, 215, 227, 252, 259, 270, 289, 293, 295, 312, 327, 350, 353, 385, 403, 416, 422, 456, 497, 498, 509, 578, 579, 582, 594, 605, 615, 622, 642, 664, 677, 688, 692, 696, 717, 718, 724, 727, 729, 745, 757, 777, 783, 798, 800, 815, 821, 826, 856, 865, 881, 912, 923, 1010, 1012, 1063, 1083, 1097, 1249, 1251, 1315, 1324, 1339, 1340, 1363, 1421, 1443, 1460]}, "(0, ζ, 0)": {"ζ = 0": [0, 0, 0, 45, 47, 49, 65, 74, 99, 104, 118, 158, 160, 164, 168, 181, 188, 201, 211, 214, 226, 233, 234, 256, 258, 266, 309, 312, 340, 357, 368, 374, 376, 401, 409, 437, 465, 477, 515, 527, 541, 545, 588, 594, 616, 630, 639, 651, 680, 683, 690, 710, 715, 722, 723, 730, 734, 739, 749, 766, 768, 769, 786, 791, 794, 815, 818, 841, 856, 882, 890, 922, 992, 1043, 1046, 1089, 1089, 1233, 1254, 1297, 1332, 1337, 1365, 1388, 1408, 1424, 1477], "ζ = 1/2*": [27, 54, 61, 68, 86, 94, 111, 118, 134, 141, 152, 163, 165, 186, 205, 206, 214, 225, 233, 243, 248, 259, 277, 292, 294, 299, 312, 316, 342, 352, 357, 383, 396, 413, 413, 416, 440, 472, 477, 518, 528, 538, 539, 548, 593, 615, 623, 642, 648, 662, 687, 695, 706, 714, 716, 731, 738, 740, 758, 765, 779, 781, 804, 808, 811, 826, 836, 839, 854, 868, 882, 882, 1042, 1048, 1050, 1073, 1078, 1229, 1233, 1339, 1340, 1352, 1362, 1386, 1416, 1427, 1460], "ζ = 1": [36, 40, 64, 71, 82, 95, 100, 112, 131, 136, 148, 151, 161, 165, 168, 183, 183, 203, 206, 211, 215, 227, 252, 259, 270, 289, 293, 295, 312, 327, 350, 353, 385, 403, 416, 422, 456, 497, 498, 509, 578, 579, 582, 594, 605, 615, 622, 642, 664, 677, 688, 692, 696, 717, 718, 724, 727, 729, 745, 757, 777, 783, 798, 800, 815, 821, 826, 856, 865, 881, 912, 923, 1010, 1012, 1063, 1083, 1097, 1249, 1251, 1315, 1324, 1339, 1340, 1363, 1421, 1443, 1460]}, "(0, 0, ζ)": {"ζ = 0": [0, 0, 0, 45, 47, 52, 65, 74, 99, 103, 115, 145, 158, 164, 168, 181, 187, 201, 211, 215, 226, 234, 238, 257, 258, 275, 309, 312, 338, 359, 367, 373, 376, 401, 410, 436, 465, 477, 515, 529, 540, 545, 588, 595, 616, 633, 640, 651, 669, 682, 686, 693, 716, 718, 724, 728, 733, 749, 755, 758, 766, 770, 784, 788, 798, 811, 821, 827, 865, 882, 888, 936, 992, 1043, 1046, 1089, 1090, 1245, 1254, 1309, 1319, 1340, 1365, 1365, 1412, 1468, 1476], "ζ = 1/4*": [28, 32, 42, 49, 55, 67, 75, 84, 104, 109, 115, 144, 159, 163, 168, 173, 182, 190, 200, 209, 218, 242, 247, 255, 267, 274, 301, 310, 335, 346, 367, 368, 380, 408, 414, 444, 447, 495, 508, 516, 555, 567, 587, 595, 611, 625, 635, 651, 671, 683, 687, 693, 709, 717, 721, 726, 736, 741, 757, 762, 767, 775, 784, 788, 797, 809, 824, 829, 866, 882, 886, 936, 997, 1028, 1056, 1086, 1093, 1242, 1256, 1310, 1318, 1341, 1358, 1372, 1411, 1468, 1475], "ζ = 1/2": [35, 39, 44, 48, 69, 76, 77, 93, 114, 124, 144, 146, 149, 160, 161, 166, 177, 182, 187, 210, 223, 225, 246, 263, 273, 279, 292, 294, 338, 350, 362, 366, 384, 409, 425, 427, 452, 501, 506, 514, 573, 577, 590, 594, 606, 611, 630, 652, 674, 686, 689, 695, 695, 718, 720, 727, 730, 742, 757, 764, 770, 778, 780, 789, 796, 809, 829, 829, 868, 883, 884, 936, 1009, 1011, 1060, 1084, 1095, 1240, 1258, 1312, 1316, 1341, 1355, 1375, 1411, 1470, 1474]}}, "density_of_states": {"bin_width_cm-1": 100, "percent_of_modes": [7, 11, 11, 8, 6, 7, 8, 13, 9, 1, 6, 0, 2, 6, 3]}, "mean_frequency_cm-1": 597, "mean_frequency_by_element_cm-1": {"Cs": 48, "Na": 177, "Be": 696, "B": 926, "O": 541}, "debye_temperature_of_the_mean_frequency_K": 1146, "widest_gap_cm-1": 128, "branch_groups": [{"branches": 77, "range_cm-1": [0, 1100], "kinetic_energy_percent": {"O": 55, "Be": 23, "B": 11}}, {"branches": 2, "range_cm-1": [1228, 1258], "kinetic_energy_percent": {"B": 60, "O": 37}}, {"branches": 8, "range_cm-1": [1297, 1479], "kinetic_energy_percent": {"B": 70, "O": 28}}], "zero_point_energy_meV_per_atom": 111.1, "vibrational_free_energy_meV_per_atom": {"50 K": 111, "100 K": 109, "200 K": 103, "298 K": 91, "600 K": 27, "1000 K": -105}, "vibrational_entropy_J_per_K_mol_atoms": {"50 K": 1.4, "100 K": 3.9, "200 K": 9.1, "298 K": 13.9, "600 K": 26.1, "1000 K": 37.2}, "isochoric_heat_capacity_J_per_K_mol_atoms": {"50 K": 2.3, "100 K": 5.3, "200 K": 10.2, "298 K": 14.0, "600 K": 20.3, "1000 K": 23.0}, "isochoric_specific_heat_at_298_K_J_per_g_K": 0.772, "mean_on_site_force_constant_N_per_m": {"Cs": 22, "Na": 48, "Be": 283, "B": 668, "O": 394}, "rms_displacement_along_one_axis_at_298_K_Å": {"Cs": 0.174, "Na": 0.123, "Be": 0.083, "B": 0.085, "O": 0.107}, "rms_displacement_along_one_axis_at_0_K_Å": {"Cs": 0.054, "Na": 0.068, "Be": 0.058, "B": 0.053, "O": 0.06}, "rms_displacement_by_axis_at_298_K_Å": {"Cs": {"a": 0.135, "b": 0.151, "c": 0.217}, "Na": {"a": 0.125, "b": 0.126, "c": 0.114}, "Be": {"a": 0.092, "b": 0.081, "c": 0.081}, "B": {"a": 0.089, "b": 0.087, "c": 0.083}, "O": {"a": 0.11, "b": 0.118, "c": 0.096}}}, "ground_state": {"method": "r²SCAN", "program": "dft", "energy_above_hull_meV_per_atom": 7, "magnetic_order": "none"}, "notes_on_the_results": {"notes": ["The zone's boundary is listed only where a wave doubles the cell. The softest mode there has 96% of its kinetic energy on Cs, and moves the atoms mostly along c. Cs moves furthest."]}, "run_times": {"this_property": ["r²SCAN single point (29 atoms, 48 k-points): 30 s on 4 vCPUs (AMD EPYC).", "r²SCAN single point, 397 runs: from 5 s (29 atoms, 48 k-points) to 35 s (58 atoms, 24 k-points) on 16 vCPUs, summing to 1.9 h.", "r²SCAN DFPT permittivity and Born charges with their ground state (29 atoms, 30 k-points, further k-points of its own for the field's response): 56 s on 4 vCPUs (Intel Xeon 6975P-C).", "phonopy, phonon spectrum and thermal properties from given force constants (29 atoms): 19 s on 4 vCPUs (AMD EPYC).", "phonopy, phonon density of states from given force constants (29 atoms): 9 s on 4 vCPUs (AMD EPYC).", "phonopy, phonon dispersion from given force constants (29 atoms): 2 s on 4 vCPUs (AMD EPYC).", "Together these used 30 vCPU-hours."]}}